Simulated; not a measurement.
{"formula": "SrPtRuO6", "space_group": "P312", "property": "optical response and colour of a metal", "method": {"name": "r²SCAN", "program": "dft", "known_error": "In our tests on 21 metals, its reflectance near 633 nm missed the measured one by 4 percentage points in the median, but by 19 to 28 in copper, TiN and AuAl₂, and in an earlier test by 38 in VN."}, "notes": ["The spectrum is that of independent particles, without local fields or spin–orbit coupling. The free electrons' damping isn't calculated, but taken as 0.1 eV. The transitions between bands are smeared by 0.1 eV, and their lifetimes, which would smooth peaks and dips, are left out.", "A reflectance is a flat surface's at normal incidence, and the colour is that of its mirror reflection in daylight. They and ε are means over polarisations. The film is free-standing and has that mean ε, and the sunlight is AM1.5G. The sphere is far smaller than the wavelength, and a value for a range is a mean over photon energy. The dip is the lowest clear local minimum from 390 to 750 nm, and its place is only rough.", "These are the figures of the magnetic order that is given, and can change much with that order. The plasma energy and colour can be far off if the moments are false.", "The lowest plasmon is taken as the first energy at which ε₁ rises through zero with an ε₂ under 2, or under 5 if that zero is sharp. The strongest peak of energy loss can lie far higher.", "The remaining notes are on the crystal's structure and ground state.", "Without a U, r²SCAN can turn an insulating oxide or halide with moments into a metal.", "The magnetic orders were compared without spin–orbit coupling, which is strong on Ru, and can change which is lowest.", "r²SCAN can give a metal moments that are too large, or that the real one lacks, and can choose the wrong order."], "caution": "The crystal's structure or ground state is in some doubt; see the notes after the results.", "structure": {"cell": {"a": 5.238, "c": 5.268}, "sites": [["Sr", "1a", 0, 0, 0], ["Pt", "1d", "1/3", "2/3", 0.5], ["Ru", "1f", "2/3", "1/3", 0.5], ["O", "6l", 0.381, 0.0072, 0.2985]], "relaxed_in": "r²SCAN", "starting_structure": "a calculated one from the Alexandria database"}, "values": {"unscreened_plasma_energy_of_free_electrons_eV": 1.25, "least_unscreened_plasma_energy_over_polarisations_eV": 0.66, "polarisation_of_plasmon_and_onset": "across c", "lowest_plasmon_eV": 0.63, "interband_onset_eV": null, "width_of_clear_window_above_plasmon_eV": 0.0, "reflectance_percent": {"450 nm": 19, "550 nm": 14, "633 nm": 13, "650 nm": 31}, "permittivity_at_633_nm": {"ε1": 1.7, "ε2": 1.1}, "dip_in_reflectance": {"wavelength_nm": 620, "reflectance_percent": 9}, "interband_ε2": {"0.5 eV": 2.7, "0.75 eV": 1.4, "1 eV": 3.2, "1.25 eV": 2.1, "1.5 eV": 8.3, "2 eV": 1.1, "3 eV": 2.4, "5 eV": 4.3}, "colour_CIELAB": {"L*": 45, "a*": 2, "b*": -9, "C*": 9}, "sunlight_absorbed_by_an_opaque_piece_percent": 76, "daylight_through_a_10_nm_film_percent": 81, "width_of_hyperbolic_range_eV": 0.04, "absorption_of_a_small_sphere_in_water_um2_per_um3": {"400 to 700 nm": 11, "700 to 1350 nm": 5.0}, "mean_interband_ε2_from_800_to_2500_nm": 3.1}, "ground_state": {"method": "r²SCAN", "program": "dft", "energy_above_hull_meV_per_atom": 34, "magnetic_order": "ferromagnetic"}, "notes_on_the_results": {"notes": ["The free electrons' plasma energy is 1.25 eV (1.5 across c and 0.7 along c). The plasmon is given for light polarised across c, where the crystal conducts best. With the transitions between bands, the lowest plasmon lies at 0.63 eV, where that polarisation's ε₁ rises through zero and ε₂, with the free electrons' part, is 2.6. With such a loss a zero counts only if its width is under a fifth of its energy, and this one's width is 0.12 eV, which depends on the assumed damping. By axis, the lowest plasmons are: 0.63 eV across c and none under 8 eV (a zero at 0.11 eV is too damped) along c.", "Up to 8 eV, the mean ε₂ of the transitions between bands has local peaks of 12 at 1.6 eV, 4.5 at 3.5 eV and 8.4 at 6.7 eV. For light polarised across c, the ε₂ of the transitions between bands is already over 1 at 0.3 eV, the lowest energy that is looked at, so no onset is given. It is over 1 at the plasmon, so no clear window, in which it would stay under 1, opens there.", "Between 0.5 and 5 eV, a small sphere of it in water absorbs with its most prominent peak at 1.88 eV, where its cross-section for each volume is 45 μm² per μm³ and ε is −2.4 + 2.6i for the polarisation that absorbs most. The sphere's plasmon needs ε₁ near −3.5 and a small ε₂.", "From 6.65 eV to 7.77 eV, ε₁ is negative for one polarisation and positive for another, and that is the widest of several such stretches. But to count as hyperbolic it has to be larger in size than ε₂ in both, and no such range is 0.05 eV wide. Within that stretch it comes nearest at 6.90 eV, where ε is −3.5 + 8.2i across c and 2.8 + 6.5i along c.", "The remaining notes are on the crystal's structure and ground state.", "The Ru ions lie on a symmetry axis and, by a rough count from the net moment, may have their d level partly filled. Uniform strains that split it led to no clearly lower state, but no run started from a Jahn–Teller distortion that alternates from ion to ion. So r²SCAN could have missed a gap that needs such a distortion, or an order of the orbitals or charges."]}, "run_times": {"this_property": ["r²SCAN single point with independent-particle optics (9 atoms, 1,536 k-points, 55 empty bands, spin-polarised): 11 min on 16 vCPUs (AMD EPYC)."]}}